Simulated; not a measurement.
{"formula": "La2Sc4Ge3O2", "space_group": "I4/mmm", "property": "plasma frequency and Fermi velocity", "method": {"name": "r²SCAN", "program": "Our DFT code and BoltzTraP2 26.3.1", "known_error": "In our tests on 28 metals, its plasma frequencies missed the measured ones by 13% in the median and were mostly too high, most of all in the magnets Fe and FeSn, at 1.7 and 2.6 times the measured."}, "notes": ["BoltzTraP2 interpolated the bands from 244 irreducible k-points. The sums over the Fermi surface are at 300 K, without spin–orbit coupling. The plasma frequency is Drude's, unscreened. All electrons are taken to have one mean free path λ, which isn't calculated. Correlations that make electrons heavier are left out.", "These are the figures of the magnetic order that is given, and can change much with that order.", "The remaining notes are on the crystal's structure and ground state.", "r²SCAN can give a metal moments that are too large, or that the real one lacks, and can choose the wrong order."], "structure": {"cell": {"a": 4.318, "c": 23.801}, "sites": [["La", "4e", 0, 0, 0.3046], ["Sc", "8g", 0, 0.5, 0.0763], ["Ge", "2a", 0, 0, 0], ["Ge", "4e", 0, 0, 0.1613], ["O", "4e", 0, 0, 0.4161]], "relaxed_in": "r²SCAN", "starting_structure": "a calculated one from the Alexandria database"}, "values": {"plasma_frequency_eV": 1.94, "rms_fermi_velocity_1e5_m_per_s": 3.14, "resistivity_times_mean_free_path_1e-16_ohm_m2": 43.2, "lowest_plasma_frequency_eV": 1.28, "highest_plasma_frequency_eV": 2.2, "resistivity_times_mean_free_path_along_best_axis_1e-16_ohm_m2": 34.8, "resistivity_times_mean_free_path_along_worst_axis_1e-16_ohm_m2": 83.5, "spin_polarisation_of_current_percent": 41}, "ground_state": {"method": "r²SCAN", "program": "our DFT code", "energy_above_hull_meV_per_atom": 27, "magnetic_order": "ferromagnetic", "kind_of_order_is_decided_in_this_method": false}, "repeats": [{"of": "a sum over the Fermi surface", "report": ["Fermi surface at 300 K, on the structure that our DFT code relaxed, by BoltzTraP2 on VASP's bands in r²SCAN without spin–orbit coupling.", "The plasma frequency is 2.21 eV in the ab plane and 1.28 along c, with a root mean square of 1.95. The root-mean-square velocity is 3.14 × 10⁵ m/s.", "With one mean free path for all electrons, the resistivity times that path is 34.6 × 10⁻¹⁶ Ω m² in the ab plane and 83.9 along c, with a harmonic mean of 43.0.", "The mean plasma frequency is 1.63 eV for the majority spin and 1.06 eV for the minority spin, which add in squares. In this sum the two have 0.17 and 0.12 states per eV and atom, with root-mean-square velocities of 3.44 and 2.66 × 10⁵ m/s. With one relaxation time, the current's spin polarisation is 40%, in favour of the majority spin.", "Each run chooses its own uniform k-mesh, which here has 2,700 points, so part of any difference from another run may be the mesh's."], "run_times": {"this_calculation": ["BoltzTraP2, band interpolation and Boltzmann transport, 3 runs (11 atoms, 13 bands): from 4 s (244 irreducible k-points) to 5 s (108 irreducible k-points) on 4 vCPUs (Intel Xeon), summing to 14 s."]}}], "notes_on_the_results": {"notes": ["The plasma frequency is 2.20 eV in the ab plane and 1.28 along c, with a root mean square of 1.94.", "The resistivity times λ is 34.8 × 10⁻¹⁶ Ω m² in the ab plane and 83.5 along c, with a harmonic mean of 43.2.", "The mean plasma frequency is 1.63 eV for the majority spin and 1.06 eV for the minority spin, which add in squares. In these sums the two spins have 0.17 and 0.12 states per eV and atom, with root-mean-square velocities of 3.45 and 2.65 × 10⁵ m/s. With one relaxation time, the current's spin polarisation is 41%, in favour of the majority spin."]}, "run_times": {"this_property": ["Our DFT code, r²SCAN single point with band energies, 5 runs (11 atoms, 512 k-points, spin-polarised): from 19 s (bands at 45 k-points) to 50 s (bands at 320 k-points) on 16 vCPUs (AMD EPYC), summing to 2.9 min.", "BoltzTraP2, band interpolation and Boltzmann transport, 3 runs (11 atoms, 13 bands): from 3 s (45 irreducible k-points) to 6 s (108 irreducible k-points) on 4 vCPUs (Intel Xeon), summing to 14 s.", "Together these used 47 vCPU-minutes."]}}